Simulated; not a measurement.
{"formula": "Ba8Zn2In3", "space_group": "P2/m", "property": "orbital make-up of the electronic states", "method": {"name": "r²SCAN, with Löwdin's projections of the states", "program": "our DFT code", "known_error": "In our tests on 61 crystals, our DFT code and VASP agreed within 0.05 eV on a centre and 1 point on a share nine times in ten, but another choice of orbitals often changes a share by 10 to 60% of itself, and typically moves a centre by 0.1 eV, or by 0.3 for an early metal's d and 0.7 for a metal's p."}, "notes": ["Our DFT code projects the states on free atoms' orbitals, made orthogonal by Löwdin's method, and our own script averages over energy, so counts and shares are approximate.", "A shell's centre is the mean energy of the middle 80% of its filled states, over all its element's atoms, and its marks are the means around their 10% and 90% points. Its count includes its share of the bonds, so a formally empty shell has one too.", "In our tests against measurement (in arXiv:1505.05245 and arXiv:2007.11150), r²SCAN put the d states of Zn and Cd 1.6 to 3.2 eV too high.", "Energies are from the Fermi level, and states are counted down to −17 eV. A shell may have gaps between its marks, so its centre is a mean and needn't be a level. Weight in a distant band can pull a mark far out, and the centre too.", "Densities of states are of both spins, and are converged to about 5%, except beside narrow peaks and in dips. Those at the Fermi level are averaged over about 0.1 eV, so beside a steep edge they take in its tail.", "The rest of the states lies in shells that aren't named, such as most elements' outer s, or in no orbital, as between the atoms. Most metals' empty p shells aren't projected on, so their neighbours' counts and shares take in part of that weight.", "The empty d shell of Ba is projected on for the shares, and not for the counts.", "The d shell of Ba is wide enough to take in part of the neighbours' states, so its weight at the Fermi level can be too high.", "These states are calculated without spin–orbit coupling, which would split Ba 5p and In 5p."], "caution": "The crystal's structure or ground state is in some doubt; see the notes after the results.", "values": {"filled_shells": {"Ba 5p": {"electrons_per_atom": 6.0, "centre_eV": -14.41, "lower_mark_eV": -14.8, "upper_mark_eV": -14.1}, "Zn 3d": {"electrons_per_atom": 10.0, "centre_eV": -7.02, "lower_mark_eV": -7.3, "upper_mark_eV": -6.8}, "In 5s": {"electrons_per_atom": 1.6, "centre_eV": -4.95, "lower_mark_eV": -5.9, "upper_mark_eV": -2.9}, "In 5p": {"electrons_per_atom": 3.1, "centre_eV": -0.96, "lower_mark_eV": -4.5, "upper_mark_eV": -0.2}}, "states_at_the_fermi_level_per_eV_per_atom": 0.67, "mean_states_per_eV_per_atom_in_ranges_from_the_fermi_level": {"−1.5 to 0 eV": 0.86, "−0.3 to 0 eV": 0.91, "0 to 0.3 eV": 0.62, "0 to 1.5 eV": 0.99}, "shares_at_the_fermi_level_percent": {"Ba 5d": 57, "In 5p": 22, "In 5s": 1, "the rest": 19}, "states_at_the_fermi_level_per_eV_per_atom_of_its_element": {"Ba 5d": 0.62, "Zn 3d": 0.004, "In 5s": 0.037, "In 5p": 0.66}}, "structure": {"cell": {"a": 9.408, "b": 6.05, "c": 10.378, "beta": 114.44}, "sites": [["Ba", "2m", 0.259, 0, 0.8429], ["Ba", "2m", 0.3635, 0, 0.2828], ["Ba", "2n", 0.0609, 0.5, 0.1973], ["Ba", "2n", 0.2893, 0.5, 0.6135], ["Zn", "2m", 0.1094, 0, 0.4613], ["In", "1a", 0, 0, 0], ["In", "2n", 0.3736, 0.5, 0.0538]], "relaxed_in": "r²SCAN", "starting_structure": "a calculated one from the Alexandria database"}, "ground_state": {"method": "r²SCAN", "program": "our DFT code", "energy_above_hull_meV_per_atom": 83, "magnetic_order": "antiferromagnetic"}, "notes_on_the_results": {"notes": ["Within 1.5 eV of the Fermi level the density of states, per eV and atom and averaged over about 0.1 eV, is highest (1.33) at the upper end of that range. Within 1.5 eV of the Fermi level it is lowest (0.59) at −0.95 eV.", "The remaining notes are on the crystal's structure and ground state.", "The crystal's relaxation began in space group Cmmm with 13 atoms in the primitive cell, and didn't keep that symmetry.", "DFT often gives a metal weak moments that the real one lacks, so this one's may not be real.", "Against the structure on which the magnetic orders were first compared, the lowest one's relaxation strains the crystal by up to 2.2% and shifts atoms by up to 1.14 Å."]}, "run_times": {"this_property": ["Our DFT code, r²SCAN single point with density of states, 4 runs (26 atoms, 72 k-points, 308-point k-mesh for the density of states, spin-polarised): 5.2 to 16 min each on 16 vCPUs (AMD EPYC), summing to 40 min.", "Of these, the runs added for the analysis of the shells (methods run: r²SCAN) used 5.1 vCPU-hours.", "Of these, the runs added for the analysis of the Fermi level (methods run: r²SCAN) used 5.6 vCPU-hours.", "A calculation may also rest on runs that weren't added for it."]}}